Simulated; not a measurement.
{"formula": "MnP4O12", "space_group": "P2_1/c", "property": "effective masses", "method": {"name": "r²SCAN+U without spin–orbit coupling or phonons, as the bare bands' conductivity masses, averaged over each edge's carriers at 300 K", "program": "The DFT code and BoltzTraP2 26.3.1"}, "notes": ["A carrier's mass is the harmonic mean over directions.", "The distance to the next band is the least at one k-point, among the states within 0.1 eV of the edge.", "A density-of-states mass is that of one band with both spins which would hold as many carriers.", "The moments are held in their order, which a real crystal may have lost at 300 K. Another order, even of nearly the same energy, can halve or double a heavy mass.", "Values are capped at 50 mₑ. A heavier mass is only rough, and the interpolation's noise can make it far too light.", "These masses can depend strongly on the U, and with the same U two codes differed by a quarter in one of our tests. Real carriers in such a crystal may hop as small polarons, which are left out.", "Coordinates of k are in the reciprocal axes of the conventional cell.", "The remaining notes are on the crystal's structure and ground state.", "In our tests on oxides, the gap in r²SCAN with a U missed measured ones by 0.5 eV on average, and was about as often too wide as too narrow.", "r²SCAN+U can choose the wrong magnetic order, or give one to a crystal that really has none."], "caution": "Some of these results are doubtful; see the notes after them.", "values": {"electron_mass_mₑ": 2.0, "electron_masses_by_direction_mₑ": {"along b": 1.3, "along c": 1.4, "normal to the bc plane": "over 50"}, "electron_density_of_states_mass_mₑ": 2.7, "effective_density_of_conduction_states_at_300_K_per_cm3": 1.1e+20, "conduction_bottom_at": "Γ", "distance_to_the_next_conduction_band_of_its_spin_eV": 0.24, "distance_to_the_conduction_bottom_of_the_other_spin_eV": 1.12, "hole_mass_mₑ": 21, "hole_masses_by_direction_mₑ": {"along b": 15, "along a": 16, "normal to the ab plane": "over 50"}, "hole_density_of_states_mass_mₑ": 19, "effective_density_of_valence_states_at_300_K_per_cm3": 2.1e+21, "valence_top_at": "zone-boundary point k = (0.5, 0, −0.5)", "distance_to_the_next_valence_band_of_its_spin_eV": 0.0, "distance_to_the_valence_top_of_the_other_spin_eV": 0.01}, "structure": {"cell": {"a": 7, "b": 8.643, "c": 8.283, "beta": 125.56}, "sites": [["Mn", "2a", 0, 0, 0], ["P", "4e", 0.2086, 0.2422, 0.3485], ["P", "4e", 0.4533, 0.0667, 0.7417], ["O", "4e", 0.0201, 0.172, 0.1507], ["O", "4e", 0.1252, 0.1153, 0.892], ["O", "4e", 0.2985, 0.5723, 0.7043], ["O", "4e", 0.2986, 0.1156, 0.5105], ["O", "4e", 0.3588, 0.5737, 0.2665], ["O", "4e", 0.4254, 0.2154, 0.8448]], "relaxed_in": "r²SCAN+U (U = 1.7 eV on Mn)", "starting_structure": "a calculated one from the Alexandria database"}, "ground_state": {"method": "r²SCAN+U", "program": "dft", "energy_above_hull_meV_per_atom": 41, "magnetic_order": "ferromagnetic", "kind_of_order_is_decided_in_this_method": false}, "notes_on_the_results": {"notes": ["Electrons, whose edge lies at Γ: 1.30 mₑ along b, 1.37 along c and 870 normal to the bc plane, with a harmonic mean of 2.00. Their density-of-states mass, that of one band with both spins which would hold as many carriers as all their valleys do, is 2.71 mₑ. At the edge's own wavevector, the next band of its spin lies 0.48 eV higher. Among the states within 0.1 eV of the edge, that vertical distance falls to about 0.24 eV. The other spin's edge lies about 1.12 eV higher.", "Holes, whose edge lies at the zone-boundary point k = (0.5, 0, −0.5): 14.6 mₑ along b, 16.0 along a and 71 normal to the ab plane, with a harmonic mean of 20.7. Their density-of-states mass, that of one band with both spins which would hold as many carriers as all their valleys do, is 19.0 mₑ. Two bands of one spin meet at the edge, to within 5 meV. The other spin's edge lies about 0.01 eV lower.", "HSE06 puts the valence top at zone-boundary point k = (0.5, 0, 0), so the holes' masses may differ from these.", "The gap of these bands, 1.55 eV, is well under HSE06's, 2.72, but HSE06 can overstate the gaps of such compounds, so either may be the nearer.", "The remaining notes are on the crystal's structure and ground state.", "Another structure of this formula, one from the Materials Project in space group Pbcn, lies 10 meV per atom below the crystal.", "The magnetic order is undecided, since the lowest states are too close to rank with confidence."], "on_the_method": {"known_error": "We have no test on magnets or on bands as narrow as its holes', whose masses depend strongly on the functional and the U, and whose real carriers often hop as small polarons."}}, "run_times": {"this_property": ["r²SCAN+U single point with band energies, 6 runs (34 atoms, 192 k-points, spin-polarised): from 34 s (bands at 1 k-point) to 1.7 min (bands at 320 k-points) on 16 vCPUs (AMD EPYC), summing to 7.3 min.", "BoltzTraP2, band interpolation and Boltzmann transport (34 atoms, 19 bands, 552 irreducible k-points): 11 s on 4 vCPUs (AMD EPYC).", "Together these used 1.9 vCPU-hours."]}}